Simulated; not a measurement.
{"formula": "Ba3ThSe7", "space_group": "Imm2", "property": "infrared spectrum", "method": {"name": "r²SCAN+rVV10, from the harmonic vibrations at Γ and the Born charges, with the response to a field in r²SCAN", "program": "dft", "known_error": "In our tests of r²SCAN on 200 measured infrared and Raman lines of 41 crystals, half of the frequencies were within 1.6% and nine in ten within 7%, soft ones worst, but no intensity was compared with a measurement."}, "notes": ["By symmetry, the optical modes are 4A2, seen in Raman spectra alone; and 10A1 + 7B1 + 9B2, seen in both Raman and infrared spectra.", "Only a few kinds of bond are examined in naming a mode's motion, so it may also stretch others.", "The lines are at their harmonic, transverse frequencies. Stability away from Γ wasn't calculated. Intensities are areas, averaged over directions and for a mole of the formula as it's written. A relative one has the largest as 100, and is null where symmetry forbids the line. Brackets give the direction of the field that is absorbed. Only the main shares of the kinetic energy are given.", "The values leave out spin–orbit coupling.", "The remaining notes are on the crystal's structure and ground state.", "The gap in r²SCAN+rVV10 is typically 20 to 30% too narrow, by our tests."], "caution": "Some of these results are doubtful; see the notes after them.", "values": {"infrared_active_lines": 26, "strongest_line_cm-1": 150, "its_intensity_km_per_mol": 348, "total_intensity_km_per_mol": 1930, "highest_polar_longitudinal_frequency_cm-1": 275, "lines": [{"frequency_cm-1": 53, "symmetry": "B2 (∥ b)", "relative_intensity": 6, "raman_active": true, "kinetic_energy": "Se 84%, Ba 16%", "motion": "shifts Se₂ groups"}, {"frequency_cm-1": 54, "symmetry": "A2", "relative_intensity": null, "raman_active": true, "kinetic_energy": "Ba 70%, Se 30%"}, {"frequency_cm-1": 60, "symmetry": "B1 (∥ a)", "relative_intensity": 0, "raman_active": true, "kinetic_energy": "Se 67%, Ba 30%"}, {"frequency_cm-1": 64, "symmetry": "B1 (∥ a)", "relative_intensity": 3, "raman_active": true, "kinetic_energy": "Se 67%, Ba 29%"}, {"frequency_cm-1": 66, "symmetry": "A1 (∥ c)", "relative_intensity": 4, "raman_active": true, "kinetic_energy": "Ba 60%, Se 30%"}, {"frequency_cm-1": 67, "symmetry": "B2 (∥ b)", "relative_intensity": 5, "raman_active": true, "kinetic_energy": "Ba 86%"}, {"frequency_cm-1": 71, "symmetry": "B1 (∥ a)", "relative_intensity": 1, "raman_active": true, "kinetic_energy": "Th 57%, Ba 23%, Se 20%"}, {"frequency_cm-1": 82, "symmetry": "B2 (∥ b)", "relative_intensity": 2, "raman_active": true, "kinetic_energy": "Se 63%, Th 24%"}, {"frequency_cm-1": 86, "symmetry": "A1 (∥ c)", "relative_intensity": 3, "raman_active": true, "kinetic_energy": "Ba 88%"}, {"frequency_cm-1": 87, "symmetry": "A2", "relative_intensity": null, "raman_active": true, "kinetic_energy": "Se 100%", "motion": "turns Se₂ groups"}, {"frequency_cm-1": 97, "symmetry": "B2 (∥ b)", "relative_intensity": 11, "raman_active": true, "kinetic_energy": "Ba 52%, Se 46%"}, {"frequency_cm-1": 104, "symmetry": "B2 (∥ b)", "relative_intensity": 29, "raman_active": true, "kinetic_energy": "Se 51%, Ba 44%"}, {"frequency_cm-1": 107, "symmetry": "A1 (∥ c)", "relative_intensity": 1, "raman_active": true, "kinetic_energy": "Se 86%", "motion": "shifts Se₂ groups"}, {"frequency_cm-1": 112, "symmetry": "A2", "relative_intensity": null, "raman_active": true, "kinetic_energy": "Se 100%", "motion": "turns Se₂ groups"}, {"frequency_cm-1": 114, "symmetry": "A1 (∥ c)", "relative_intensity": 2, "raman_active": true, "kinetic_energy": "Se 85%"}, {"frequency_cm-1": 121, "symmetry": "B2 (∥ b)", "relative_intensity": 8, "raman_active": true, "kinetic_energy": "Se 86%"}, {"frequency_cm-1": 121, "symmetry": "B1 (∥ a)", "relative_intensity": 86, "raman_active": true, "kinetic_energy": "Se 66%, Ba 33%"}, {"frequency_cm-1": 122, "symmetry": "A2", "relative_intensity": null, "raman_active": true, "kinetic_energy": "Se 70%, Ba 30%"}, {"frequency_cm-1": 123, "symmetry": "A1 (∥ c)", "relative_intensity": 45, "raman_active": true, "kinetic_energy": "Ba 59%, Se 39%"}, {"frequency_cm-1": 124, "symmetry": "B1 (∥ a)", "relative_intensity": 13, "raman_active": true, "kinetic_energy": "Se 64%, Ba 36%"}, {"frequency_cm-1": 127, "symmetry": "A1 (∥ c)", "relative_intensity": 19, "raman_active": true, "kinetic_energy": "Se 58%, Ba 29%"}, {"frequency_cm-1": 129, "symmetry": "B2 (∥ b)", "relative_intensity": 40, "raman_active": true, "kinetic_energy": "Se 69%, Ba 27%"}, {"frequency_cm-1": 132, "symmetry": "B2 (∥ b)", "relative_intensity": 3, "raman_active": true, "kinetic_energy": "Se 76%, Ba 17%"}, {"frequency_cm-1": 135, "symmetry": "A1 (∥ c)", "relative_intensity": 62, "raman_active": true, "kinetic_energy": "Se 52%, Th 46%", "motion": "stretches Th–Se"}, {"frequency_cm-1": 136, "symmetry": "B1 (∥ a)", "relative_intensity": 22, "raman_active": true, "kinetic_energy": "Se 80%", "motion": "stretches Th–Se"}, {"frequency_cm-1": 150, "symmetry": "B2 (∥ b)", "relative_intensity": 100, "raman_active": true, "kinetic_energy": "Se 74%, Th 25%", "motion": "stretches Th–Se"}, {"frequency_cm-1": 165, "symmetry": "A1 (∥ c)", "relative_intensity": 9, "raman_active": true, "kinetic_energy": "Se 98%", "motion": "stretches Th–Se"}, {"frequency_cm-1": 166, "symmetry": "B1 (∥ a)", "relative_intensity": 67, "raman_active": true, "kinetic_energy": "Se 89%", "motion": "stretches Th–Se"}, {"frequency_cm-1": 272, "symmetry": "A1 (∥ c)", "relative_intensity": 5, "raman_active": true, "kinetic_energy": "Se 100%", "motion": "stretches Se–Se"}, {"frequency_cm-1": 273, "symmetry": "A1 (∥ c)", "relative_intensity": 6, "raman_active": true, "kinetic_energy": "Se 100%", "motion": "stretches Se–Se"}]}, "structure": {"cell": {"a": 5.825, "b": 12.484, "c": 9.534}, "sites": [["Ba", "2a", 0, 0, 0], ["Ba", "4d", 0, 0.2605, 0.2917], ["Th", "2b", 0, 0.5, 0.9072], ["Se", "2a", 0, 0, 0.3493], ["Se", "4c", 0.2955, 0, 0.699], ["Se", "4d", 0, 0.2664, 0.9479], ["Se", "4d", 0, 0.4046, 0.6113]], "relaxed_in": "r²SCAN+rVV10", "starting_structure": "a calculated one from the Materials Project"}, "ground_state": {"method": "r²SCAN+rVV10", "program": "dft", "energy_above_hull_meV_per_atom": 0, "magnetic_order": "none"}, "notes_on_the_results": {"notes": ["The second strongest line, at 121 cm⁻¹, is 86% as strong as the strongest, so a small error could make them change places.", "The Born charges, as means over directions and each element's atoms, are 2.64 for Ba, 5.07 for Th and −1.85 for Se. A line's dipole needn't follow from the mean Born charges, since their principal values run from −4.40 to −0.45 for Se."]}, "run_times": {"this_property": ["r²SCAN+rVV10 finite-difference Γ-point phonons with their ground state (11 atoms, 72 k-points): 4.2 min on 16 vCPUs (Intel Xeon).", "r²SCAN DFPT permittivity and Born charges with their ground state (11 atoms, 72 k-points, further k-points of its own for the field's response): 35 s on 16 vCPUs (AMD EPYC).", "Together these used 76 vCPU-minutes."]}}